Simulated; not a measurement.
{"material": "A free film of tetragonal (P4₂/nmc) Hf0.5Zr0.5O2 with (112) faces, 8 layers of cations thick, at its crystal's own lattice, with 1 × (NH3 taken up) on each face of the cell", "series": ["A free film of tetragonal (P4₂/nmc) Hf0.5Zr0.5O2 with (112) faces, 8 layers of cations thick, at its crystal's own lattice, with both faces ended alike. What changes is the ending.", "A free film of a compound in the phase tetragonal (P4₂/nmc) with (112) faces, 8 layers of cations thick, at its crystal's own lattice, with 1 × (NH3 taken up) on each face of the cell. What changes is the compound.", "A free film of Hf0.5Zr0.5O2 with faces that come from the fluorite cube's {110}, 8 layers of cations thick, at its crystal's own lattice, with 1 × (NH3 taken up) on each face of the cell. What changes is the phase and its face.", "A free film of tetragonal (P4₂/nmc) Hf0.5Zr0.5O2 with (112) faces, 8 layers of cations thick, at its crystal's own lattice, with n × (NH3 taken up) on each face of the cell. What changes is the number n."], "method": "Plane-wave PAW DFT in VASP 6.6.1, with static nuclei and a 600 eV cutoff, on a neutral periodic film of Hf8Zr8O32H6N2 with 14 Å of vacuum and a dipole correction. It was cut from the crystal's r²SCAN+rVV10 structure (indexed on a cell of 3.580, 3.580 and 5.181 Å at 90.0°, 90.0° and 90.0°), with a face of 5.062 × 7.243 Å at 90.0°. Hf and Zr fill alternate planes, which cross the film. Energies are on a 2×1 k-mesh that is shifted off Γ. Levels are on a 2×2 one with Γ, which can miss a band's edge, and so are HSE06's energies, as differences from r²SCAN+rVV10's. One-shot HSE06 is HSE06's energy and levels on r²SCAN+rVV10's orbitals, without self-consistency. There is no vibrational energy, substrate or electrode. The learned potential PET-MAD, with an electrostatic term of ours, relaxed 483 arrangements of a face on 1 cut of the crystal, with the inside held, and then 79 whole films. It also relaxed 28 starts made from the forms that like films take at another thickness or strain, in a smaller cell or in a like compound, or from its own with Hf and Zr exchanged. This film comes from such a start. With steps from PET-MAD, r²SCAN+rVV10 relaxed 9 structures, and this is the lowest that keeps the phase. The others ended +0.03, +0.07, +0.07, +0.12, +0.21, -0.46, -0.46 and -0.61 eV from it. One that only DFT keeps may have little or no barrier against leaving its phase. No larger cell was searched, and no other phase unless this film or a like one fell into it. Every atom was free, with no symmetry. The other functionals' values are single points on that structure and on its crystal's. By our own marks, a film keeps its phase if at most a twentieth of its middle layers' bonds break, as few are new, and as vectors they lie within 0.3 Å of the crystal's on average, and keep 40% of the differences between their lengths. A bond that moves by over 1.2 Å counts as broken.", "known_errors": ["r²SCAN+rVV10's adsorption energies of water, with no vibrations, against 10 heats measured on oxides' powders: 39% off on average (our mark is 25%), and 10 are too large in size; the changes between them are 59% off (mark 50%), and 26 of 33 go the right way. This missed our marks.", "r²SCAN+rVV10's adsorption energies of water and ammonia, with no vibrations, against 6 from thermal desorption off single faces of TiO2 and MgO: 24% off on average (our mark is 25%), and 5 are too large in size; the changes between them are 40% off (mark 50%), and 6 of 6 go the right way. This met our marks.", "r²SCAN+rVV10's surface energies with water, against 7 measured on powders: 62% off on average (our mark is 25%), and 0 are too large in size; the changes between them are 92% off (mark 50%), and 13 of 17 go the right way. This missed our marks.", "The crystals' ionisation energies in HSE06, one-shot or self-consistent, against 9 from photoemission on oxides and GaN: 7% off on average (our mark is 10%), and 3 are too large in size; the changes between them are 71% off (mark 50%), and 24 of 27 go the right way. This missed our marks.", "A search with twice the effort, from another seed, found a lower form, by over 0.02 J/m², in 3 of 34 films with an ending or moved ions that keep their phase. The largest gain was 0.09 J/m², or 8% of their mean surface energy.", "The records give the forms so found, but a film with no such start may have missed as much.", "With hydrogen on the faces, the levels depend on which of several nearly tied arrangements is lowest. In 33 of our first 94 watered films with several forms, those within 0.1 eV of each other differed by over 0.5 eV in the vacuum's step, and by up to 1.9 eV, or 30% of an ionisation energy.", "In PBEsol, Quantum ESPRESSO's energies for each area differ from VASP's by 1.1% on average, in 82 of our bare films.", "On average over the 306 of our bare Hf0.5Zr0.5O2 films that had both, one-shot HSE06 differs from self-consistent HSE06 by 0.2% in the energy for each area, +0.05 eV (+0.6%) in the ionisation energy and +0.13 eV (+2.4%) in the gap."], "doubts": ["Some of these results are doubtful; see the notes after them."], "thickness_at_the_crystal's_density_nm": 1.45, "r²SCAN+rVV10_phase": "Of the 96 bonds that its middle has as cut, it has broken 3, and it has made 0 new. As vectors they lie 0.22 Å from the crystal's, and have 100% of the differences between their lengths. The coordination there is 6.6. So it keeps its phase. It is only metastable, as another film that was found lies 0.61 eV a cell (38 meV per cation) lower in r²SCAN+rVV10, at the same lattice. Of the 96 bonds that that one's middle has as cut, it has broken 12, and it has made 0 new. As vectors they lie 0.52 Å from the crystal's, and have 119% of the differences between their lengths. The coordination there is 6.8. So it has left its phase, as it was cut. Of the compound's crystals that we calculated, each turned and strained to fit, the nearest to its middle is polar orthorhombic (Pca2₁), with the atoms a root-mean-square 0.07 Å off, and the next is tetragonal (P4₂/nmc), at 0.40 Å.", "energies": {"about": "The film's energy over that of its crystal and the gases, for the area of its two faces, so it's their mean. The cell takes up 2 NH3, as free molecules at 0 K.", "surface_energy_J_per_m2": {"r²SCAN+rVV10": 1.213, "r²SCAN": 1.003, "PBEsol": 0.931, "LDA": 1.069, "one-shot HSE06": 0.881, "spread_as_percent_of_the_main_value": 27}, "the_compound's_usual_phase": "monoclinic (P2₁/c)", "the_film's_energy_over_that_phase's_crystal_and_the_gases_meV_per_cation": {"r²SCAN+rVV10": 441.9, "r²SCAN": 401.0, "PBEsol": 373.1, "LDA": 390.4, "one-shot HSE06": 377.9}, "its_own_crystal's_part_of_that_meV_per_cation": {"r²SCAN+rVV10": 94.9, "r²SCAN": 114.1, "PBEsol": 106.6, "LDA": 84.7, "one-shot HSE06": 125.9}, "coverage": "2.73 × (NH3 taken up) per nm²", "energy_of_the_change_from_the_bare_film_eV": {"for": "each (NH3 taken up)", "r²SCAN+rVV10": -1.285, "r²SCAN": -1.195, "PBEsol": -1.111, "LDA": -1.297, "one-shot HSE06": -1.168, "methods_agree_on_the_sign": "yes"}}, "r²SCAN+rVV10_stress": {"about": "The film's stress beyond its crystal's, as the mean of its two faces. It's positive where a face would shrink, and x is along the cell's first axis.", "surface_stress_N_per_m": {"xx": -1.94, "yy": 2.77, "xy": -0.99}}, "levels_eV": {"the_top's_vacuum_over_the_bottom's": {"r²SCAN+rVV10": -0.13, "r²SCAN": -0.13, "PBEsol": -0.15, "LDA": -0.16}, "about_the_edges": "Against the vacuum beside each face. The film's own edges are its last filled and first empty levels, wherever in the film they lie. The crystal's edges are those of the bulk, placed by the mean potential at the middle layers' cations, so they leave out surface states and confinement.", "the_film's_own_edges": {"r²SCAN+rVV10": {"top": {"ionisation_energy": 5.85, "electron_affinity": 2.31}, "bottom": {"ionisation_energy": 5.98, "electron_affinity": 2.44}, "gap": 3.54}, "one-shot HSE06": {"top": {"ionisation_energy": 6.47, "electron_affinity": 1.79}, "bottom": {"ionisation_energy": 6.6, "electron_affinity": 1.92}, "gap": 4.68}}, "the_crystal's_edges": {"r²SCAN+rVV10": {"top": {"ionisation_energy": 7.25, "electron_affinity": 2.44}, "bottom": {"ionisation_energy": 7.38, "electron_affinity": 2.57}, "gap": 4.82}, "one-shot HSE06": {"top": {"ionisation_energy": 7.96, "electron_affinity": 1.92}, "bottom": {"ionisation_energy": 8.09, "electron_affinity": 2.05}, "gap": 6.04}}}, "r²SCAN+rVV10_structure": {"about": "Coordinations are Hoppe's effective ones, with their weighted bond lengths. An anion's charge is Bader's, with its hydrogens'. A face's anions are those down to 1.2 Å under its outer layer of cations.", "space_group_within_0.05_A": "P1", "its_cut_leaves_two_like_faces": true, "the_crystal": {"coordination": 6.7, "bond_A": 2.15, "bader_charge_e": 2.68, "anions": ["8 O on 4 cations at 2.22 Å, -1.34 e"]}, "layers_of_cations_from_the_top": {"coordination": [5.7, 6.0, 6.5, 6.5, 6.3, 7.1, 6.1, 5.7], "bond_A": [2.091, 2.11, 2.14, 2.141, 2.127, 2.171, 2.111, 2.096], "bader_charge_e": [2.63, 2.66, 2.68, 2.68, 2.67, 2.69, 2.65, 2.62]}, "spacings_between_them_A": [1.66, 1.93, 1.792, 1.844, 1.789, 1.885, 1.648], "their_changes_from_the_crystal's_percent": [-8.3, 6.6, -1.0, 1.8, -1.2, 4.1, -9.0], "each_face's_anions_and_any_foreign_ones_inside": {"top": ["1 NH2 on 1 cation at 2.04 Å, -0.58 e", "3 O on 3 cations at 2.09 Å, -1.31 e", "1 OH on 1 cation at 1.96 Å, -0.65 e"], "bottom": ["1 NH2 on 1 cation at 2.07 Å, -0.58 e", "3 O on 3 cations at 2.10 Å, -1.31 e", "1 OH on 1 cation at 1.94 Å, -0.65 e"]}, "cell_A": [[5.062, 0.0, 0.0], [0.0, 7.243, 0.0], [0.0, 0.0, 32.0]], "fractional_positions": {"H": "0.0723 0.2825 0.7811; 0.1319 0.6329 0.7584; 0.2927 0.8319 0.7582; 0.3162 0.2722 0.2489; 0.3083 0.6019 0.2260; 0.5451 0.4513 0.2189", "O": "0.0538 0.3527 0.7560; 0.7222 0.0846 0.7018; 0.2042 0.0720 0.6908; 0.7862 0.5794 0.6878; 0.2791 0.3777 0.6567; 0.2207 0.7862 0.6410; 0.7149 0.8642 0.6360; 0.7629 0.2962 0.6336; 0.2887 0.1113 0.5914; 0.7909 0.5865 0.5878; 0.2878 0.5370 0.5792; 0.8159 0.0605 0.5691; 0.2864 0.8375 0.5357; 0.7529 0.3494 0.5305; 0.7742 0.7859 0.5206; 0.2513 0.2936 0.5206; 0.2485 0.5932 0.4743; 0.7356 0.0873 0.4729; 0.2339 0.0330 0.4637; 0.7440 0.5344 0.4636; 0.6933 0.8211 0.4226; 0.2131 0.3302 0.4172; 0.7056 0.2932 0.4069; 0.2158 0.7822 0.4050; 0.7667 0.5798 0.3617; 0.7817 0.0283 0.3585; 0.2759 0.0924 0.3545; 0.2602 0.4997 0.3454; 0.7379 0.3093 0.3066; 0.3015 0.8021 0.3051; 0.7815 0.7995 0.2941; 0.3278 0.1428 0.2582", "N": "0.1521 0.7560 0.7435; 0.4298 0.5119 0.2409", "Zr": "0.9685 0.3131 0.6969; 0.5297 0.5833 0.6374; 0.0139 0.8232 0.5836; 0.5115 0.0698 0.5277; 0.9917 0.3085 0.4710; 0.4887 0.5569 0.4128; 0.0233 0.8008 0.3485; 0.5394 0.0364 0.3027", "Hf": "0.9609 0.8502 0.6917; 0.4816 0.0945 0.6476; 0.0049 0.3228 0.5807; 0.5027 0.5743 0.5246; 0.9813 0.8099 0.4661; 0.4829 0.0565 0.4125; 0.9734 0.3018 0.3590; 0.5440 0.5696 0.3018"}}, "notes_on_the_results": {"doubts": ["Any faces with which it leaves its phase are passed over, so its faces needn't be those that it has at other thicknesses.", "No barrier towards the lower film was calculated, so this one may only rest on a shoulder on the way there.", "The bare film leaves this phase, so the energy of the change from it includes that, and is only rough. "]}, "run_times": ["a crystal's r²SCAN+rVV10 relaxation in VASP, with steps from PET-MAD, 5 runs (12 to 24 atoms): 246 to 776 s each on 16 vCPUs (AMD EPYC, Intel Xeon).", "a search of the faces with the learned potential PET-MAD, 5 runs (48 to 56 atoms): 271 to 699 s each on 16 vCPUs (AMD EPYC, Intel Xeon).", "a film's r²SCAN+rVV10 relaxation in VASP, with steps from PET-MAD, 25 runs (48 to 56 atoms): 244 to 2,304 s each on 16 vCPUs (AMD EPYC, Intel Xeon).", "relaxations with the learned potential PET-MAD, 9 runs (48 to 56 atoms): 68 to 135 s each on 8 vCPUs (AMD EPYC, Intel Xeon).", "a film's single points in VASP, in r²SCAN+rVV10, r²SCAN, PBEsol and the LDA, with Bader's charges by critic2, 2 runs (48 to 56 atoms): 567 to 832 s each on 16 vCPUs (AMD EPYC).", "a film's one-shot HSE06 single point in VASP, after one in r²SCAN+rVV10, 2 runs (48 to 56 atoms): 802 to 950 s each on 16 vCPUs (Intel Xeon).", "a crystal's single points in VASP, in r²SCAN+rVV10, r²SCAN, PBEsol and the LDA, with Bader's charges by critic2 (12 atoms): 160 s on 8 vCPUs (Intel Xeon).", "a crystal's one-shot HSE06 single point in VASP, after one in r²SCAN+rVV10, 3 runs (12 atoms): 203 to 254 s each on 8 vCPUs (AMD EPYC).", "a crystal's single points in VASP, in r²SCAN+rVV10, r²SCAN, PBEsol and the LDA, with Bader's charges by critic2, 2 runs (12 atoms): 192 to 322 s each on 16 vCPUs (AMD EPYC).", "a film's HSE06 single point in VASP, after one in r²SCAN+rVV10 (48 atoms): 4,397 s on 32 vCPUs (AMD EPYC).", "a crystal's HSE06 single point in VASP, after one in r²SCAN+rVV10 (12 atoms): 899 s on 32 vCPUs (AMD EPYC).", "a molecule's r²SCAN+rVV10 relaxation in VASP, and its single points in the other functionals (4 atoms): 344 s on 16 vCPUs (Intel Xeon)."]}